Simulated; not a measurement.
{"title": "Infrared bands before and after a step. SiH₄(g) → SiH₃* + H*, at neighbouring atoms of two dimers in one row (bare Ge and bare Ge) on Si(001)-2×1", "sort": "dissociative adsorption", "process": "epitaxy on Si from the vapour, or its doping, pretreatment or contamination", "equation": "SiH₄(g) → SiH₃* + H*", "surface": "Si(001)-2×1: rows of dimers, eight to a cell. It is clean. The site is neighbouring atoms of two dimers in one row (Ge and Ge), which are bare. In the equation, * marks a group on the surface.", "molecules": ["silane"], "series": [{"series": "dissociative adsorption, as the site's atoms change (reaction: SiH₄(g) → SiH₃* + H*; crystal: Si; face: (001)-2×1; cover of the other sites: none; site: neighbouring atoms of two dimers in one row)", "what_changes": "the site's atoms", "here": "at neighbouring atoms of two dimers in one row (bare Ge and bare Ge)"}, {"series": "dissociative adsorption, as the site changes (reaction: SiH₄(g) → SiH₃* + H*; crystal: Si; face: (001)-2×1; cover of the other sites: none; site's atoms: Ge and Ge)", "what_changes": "the site", "here": "at neighbouring atoms of two dimers in one row (bare Ge and bare Ge)"}, {"series": "dissociative adsorption, as the reaction changes (crystal: Si; face: (001)-2×1; cover of the other sites: none; at neighbouring atoms of two dimers in one row (bare Ge and bare Ge))", "what_changes": "the reaction", "here": "SiH₄(g) → SiH₃* + H*"}], "method": {"structures": "The slab has 7 atomic layers, and was built at the bulk's r²SCAN+rVV10 lattice constants. Its lowest two layers are held, as is the underside's ending of H. The top's reconstruction and cover were chosen, and weren't tested against others. A learned potential (or in a few steps a rule) proposed the step's product, and r²SCAN+rVV10 in our DFT code relaxed it and the surface before the step. Lower forms may exist. The periodic cell is 15.37 by 15.37 Å at 90°, with about 10 Å of vacuum along z. For this record each method relaxed all but the 64 held atoms again, in that same cell, by our quasi-Newton optimiser on VASP's forces, to 0.015 eV/Å unless a doubt says otherwise.", "dft": "Plane-wave PAW DFT in VASP 6.6.1, with a cutoff of 520 eV, the single k-point (0.25, 0.25), Gaussian smearing of 0.02 eV, a dipole correction, and no spin unless a note says so. A value is r²SCAN+rVV10's unless it names another method.", "vibrations": "Each method's force constants are from central differences of its forces, at ±0.03 Å, or ±0.015 Å for an H on C, N, O, F or another H. Only the atoms whose positions are listed move: the added and the reacting groups, some other groups whose bond to H the step stretches, shortens or turns, and some of the atoms that hold them. The others are held in place, and atoms that a translation of the slab relates share their constants.", "bands": "A band gathers nearby modes with one assignment, and gives their summed intensity and their mean wavenumber, weighted by the intensities of r²SCAN+rVV10's modes. Another method's modes, and those with every moving H replaced by D, are matched by overlap, and left out where that is poor. Modes under 300 cm⁻¹ aren't given, nor the slab's own, nor most that are dark because like groups move out of phase. A band's coupling is the kinetic energy that the held neighbours would have as free masses, as a share of its own. It's stated from 4%, where the band is less sure, and the band is left out from 8%, or from 30% for a ligand's own motion. Some that are given still lie among the slab's own phonons, and would mix with them.", "assignments": "Our code makes the assignments, by each bond's share of the potential energy and the bends' kinetic energies. Shares are rough for bends, and for bonds in a ring or a bridge, so a name with a share under half is unsure too. “On” lists a group's bonded neighbours, and a dash says nothing of a bond's order. Symmetric and antisymmetric compare a bridge's bonds to like atoms, and otherwise the like bonds of the atom that is named first. A force constant is the Cartesian one between the bond's two atoms, along the bond, and not a valence one.", "intensities": "An intensity is the usual double-harmonic one, per mole of cells, for only the named directions of the field. The normal one is from the slope of the whole cell's dipole, so it includes the slab's screening, and is that for a field in the vacuum. That slope is found from the forces in fields of ±0.1 V/Å. The in-plane one sums both directions, from PBEsol's Born charges by perturbation theory, with no dipole correction. These are rough on so few k-points, and what their sum misses zero by is taken off the slab's own heavy atoms. ", "anharmonicity": "“With anharmonicity” is an estimate for stretches of H, which takes each bond as a Morse oscillator whose exponent is from DFT's forces at ±0.06 Å, with one exponent for all of a carbon's H. It's rough for hydrogen-bonded groups."}, "known_errors": ["Against 31 measured bands of groups on semiconductors, r²SCAN+rVV10's wavenumbers (with anharmonicity for stretches of H, and otherwise harmonic) are a median 0.6% off, or 12 cm⁻¹, with 12 too high. 30 are within 6%, and the worst is 7% off. Of 23 differences of 20 cm⁻¹ or more between like bands, 23 have the right sign, and their median error is 30%. That passed our marks, which were a median of 2.5%, nine in ten within 6%, four signs in five, and differences to 50%.", "Intensities weren't checked on surfaces. In 21 measured bands of 8 small gases, r²SCAN+rVV10's are a median 18% off, and lie between 0.7 and 1.6 times the measured ones, which are themselves unsure by 10 to 20%.", "On 10 structures, letting one more shell of atoms move moved the bands above 1200 cm⁻¹ by a median of under 0.1% (at most 0.9%), and moved or split the lower ones by a median 0.7% (at most 7.4%). The former's intensities of over 10 km/mol changed by a median of under 1% (at most 87%).", "On 10 structures, a cutoff of 800 eV with finer grids (or on a metal a finer k-mesh and semicore shells) moved the bands above 1200 cm⁻¹ by a median 0.4% (at most 0.9%), and moved or split the lower ones by a median 0.2% (at most 2.1%). The former's intensities of over 10 km/mol changed by a median 3% (at most 25%).", "Wavenumbers are unscaled, and are for this one structure at rest, with its periodic images moving in phase. Overtones, Fermi resonances, line widths, temperature, other conformers and sites, and coupling to groups that are held are all left out."], "after_the_step": {"moving_atoms": "Ge₂SiH₄", "modes_given": "12 of 21", "bands": [{"assignment": "antisymmetric Si–H stretch of SiH₃ on Ge", "at": "Si145", "modes": 2, "harmonic_per_cm": {"r²SCAN+rVV10": 2229, "rev-vdW-DF2": 2158, "PBEsol": 2163}, "range_per_cm": [2224, 2232], "with_anharmonicity_per_cm": 2152, "harmonic_with_D_per_cm": 1611, "normal_intensity_km_per_mol": {"r²SCAN+rVV10": 7.5, "rev-vdW-DF2": 10, "PBEsol": 3.8}, "in_plane_intensity_km_per_mol": {"PBEsol": 140}, "bond_Å": {"r²SCAN+rVV10": 1.483, "rev-vdW-DF2": 1.494, "PBEsol": 1.497}, "force_constant_eV_per_Å2": 16.9}, {"assignment": "symmetric Si–H stretch of SiH₃ on Ge", "at": "Si145", "modes": 1, "harmonic_per_cm": {"r²SCAN+rVV10": 2207, "rev-vdW-DF2": 2132, "PBEsol": 2139}, "with_anharmonicity_per_cm": 2130, "harmonic_with_D_per_cm": 1569, "normal_intensity_km_per_mol": {"r²SCAN+rVV10": 19, "rev-vdW-DF2": 16, "PBEsol": 18}, "in_plane_intensity_km_per_mol": {"PBEsol": 27}, "bond_Å": {"r²SCAN+rVV10": 1.483, "rev-vdW-DF2": 1.495, "PBEsol": 1.498}, "force_constant_eV_per_Å2": 16.9}, {"assignment": "Ge–H stretch of GeH on three Si", "at": "Ge11", "modes": 1, "harmonic_per_cm": {"r²SCAN+rVV10": 2059, "rev-vdW-DF2": 1959, "PBEsol": 1990}, "with_anharmonicity_per_cm": 1979, "harmonic_with_D_per_cm": 1466, "normal_intensity_km_per_mol": {"r²SCAN+rVV10": 19, "rev-vdW-DF2": 19, "PBEsol": 16}, "in_plane_intensity_km_per_mol": {"PBEsol": 57}, "bond_Å": {"r²SCAN+rVV10": 1.541, "rev-vdW-DF2": 1.558, "PBEsol": 1.551}, "force_constant_eV_per_Å2": 14.9}, {"assignment": "antisymmetric deformation of SiH₃ on Ge", "at": "Si145", "modes": 2, "harmonic_per_cm": {"r²SCAN+rVV10": 937, "rev-vdW-DF2": 905, "PBEsol": 888}, "harmonic_with_D_per_cm": 672, "normal_intensity_km_per_mol": {"r²SCAN+rVV10": 1.5, "rev-vdW-DF2": 1.4, "PBEsol": 0.6}, "in_plane_intensity_km_per_mol": {"PBEsol": 110}}, {"assignment": "umbrella of SiH₃ on Ge", "at": "Si145", "modes": 1, "harmonic_per_cm": {"r²SCAN+rVV10": 850, "rev-vdW-DF2": 821, "PBEsol": 798}, "harmonic_with_D_per_cm": 629, "normal_intensity_km_per_mol": {"r²SCAN+rVV10": 150, "rev-vdW-DF2": 140, "PBEsol": 130}, "in_plane_intensity_km_per_mol": {"PBEsol": 89}}, {"assignment": "bend of GeH on three Si", "at": "Ge11", "modes": 2, "harmonic_per_cm": {"r²SCAN+rVV10": 570, "rev-vdW-DF2": 544, "PBEsol": 541}, "range_per_cm": [567, 575], "harmonic_with_D_per_cm": 406, "normal_intensity_km_per_mol": {"r²SCAN+rVV10": 0.0, "rev-vdW-DF2": 0.0, "PBEsol": 0.0}, "in_plane_intensity_km_per_mol": {"PBEsol": 420}}, {"assignment": "rock of SiH₃ on Ge", "at": "Si145", "modes": 2, "harmonic_per_cm": {"r²SCAN+rVV10": 511, "rev-vdW-DF2": 489, "PBEsol": 480}, "harmonic_with_D_per_cm": 381, "normal_intensity_km_per_mol": {"r²SCAN+rVV10": 0.6, "rev-vdW-DF2": 0.6, "PBEsol": 0.4}, "in_plane_intensity_km_per_mol": {"PBEsol": 33}}, {"assignment": "Ge–Si stretch of SiH₃ on Ge", "at": "Si145", "modes": 1, "harmonic_per_cm": {"r²SCAN+rVV10": 352, "rev-vdW-DF2": 338, "PBEsol": 343}, "harmonic_with_D_per_cm": 341, "normal_intensity_km_per_mol": {"r²SCAN+rVV10": 0.0, "rev-vdW-DF2": 0.0, "PBEsol": 0.0}, "in_plane_intensity_km_per_mol": {"PBEsol": 0.7}, "bond_Å": {"r²SCAN+rVV10": 2.372, "rev-vdW-DF2": 2.387, "PBEsol": 2.374}, "force_constant_eV_per_Å2": 8.5}], "agreement": "rev-vdW-DF2's wavenumbers lie a mean 3.9% below r²SCAN+rVV10's, and it agrees on the order of 6 of 6 pairs of bands 20 to 200 cm⁻¹ apart. PBEsol's wavenumbers lie a mean 4.3% below r²SCAN+rVV10's, and it agrees on the order of 6 of 6 pairs of bands 20 to 200 cm⁻¹ apart.", "positions_Å": "Ge11 8.44 7.66 13.81; Ge15 8.36 11.53 13.75; Si145 7.72 11.66 16.03; H146 7.77 7.68 15.19; H147 6.24 11.66 16.09; H148 8.25 10.49 16.78; H149 8.25 12.91 16.62"}, "difference_spectrum": {"about": "r²SCAN+rVV10's harmonic spectrum of the moving groups alone, after the step less before, for a field along the normal, with Gaussian lines 20 cm⁻¹ wide at half height. These are its largest peaks above 1000 cm⁻¹ that come from the bands given, each as the km/mol of one line of the same height. A band that only shifts makes a loss beside a gain, though one of the two can be too low or too weak to be listed. Gases aren't included. Nor are any groups that were held, whose intensities can change by as much or more, as an adsorbate screens or turns them.", "peaks": [{"per_cm": 2207, "gain": 20, "mostly": "symmetric Si–H stretch of SiH₃ on Ge"}, {"per_cm": 2059, "gain": 19, "mostly": "Ge–H stretch of GeH on three Si"}]}, "notes": ["No bands were calculated before the step, where the reacting site has only bare atoms."], "run_times": ["r²SCAN+rVV10 relaxation in VASP, after a rough warm-up in PBEsol (149 atoms): 965 s on 32 vCPUs (AMD EPYC).", "r²SCAN+rVV10 force constants and dipole derivatives by finite differences in VASP, after a rough warm-up in PBEsol, 2 runs (149 atoms): 9,009 to 13,026 s each on 32 vCPUs (AMD EPYC).", "r²SCAN+rVV10 forces in two fields along the normal in VASP, after a rough warm-up in PBEsol (149 atoms): 1,320 s on 32 vCPUs (AMD EPYC).", "rev-vdW-DF2 relaxation in VASP, after a rough warm-up in PBEsol (149 atoms): 2,041 s on 16 vCPUs (AMD EPYC).", "rev-vdW-DF2 force constants and dipole derivatives by finite differences in VASP, after a rough warm-up in PBEsol (149 atoms): 18,560 s on 16 vCPUs (AMD EPYC).", "rev-vdW-DF2 forces in two fields along the normal in VASP, after a rough warm-up in PBEsol (149 atoms): 1,354 s on 16 vCPUs (Intel Xeon).", "PBEsol relaxation in VASP, after a rough warm-up in PBEsol (149 atoms): 1,298 s on 16 vCPUs (AMD EPYC).", "PBEsol force constants and dipole derivatives by finite differences in VASP, after a rough warm-up in PBEsol (149 atoms): 8,122 s on 16 vCPUs (AMD EPYC).", "PBEsol Born charges by perturbation theory in VASP, after a rough warm-up in PBEsol (149 atoms): 4,091 s on 16 vCPUs (AMD EPYC).", "PBEsol forces in two fields along the normal in VASP, after a rough warm-up in PBEsol (149 atoms): 795 s on 16 vCPUs (AMD EPYC)."]}